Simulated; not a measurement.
{"formula": "Ni4PdPt5", "space_group": "Pmmm", "property": "plasma frequency and Fermi velocity", "method": {"name": "r²SCAN", "program": "The DFT code and BoltzTraP2 26.3.1", "known_error": "In our tests on 28 metals, its plasma frequencies missed the measured ones by 13% in the median and were mostly too high, most of all in the magnets Fe and FeSn, at 1.7 and 2.6 times the measured."}, "notes": ["BoltzTraP2 interpolated the bands from 4725 irreducible k-points. The sums over the Fermi surface are at 300 K, without spin–orbit coupling. The plasma frequency is Drude's, unscreened. All electrons are taken to have one mean free path λ, which isn't calculated. Correlations that make electrons heavier are left out.", "These are the figures of the magnetic order that is given, and can change much with that order.", "The remaining notes are on the crystal's structure and ground state.", "r²SCAN can give a metal moments that are too large, or that the real one lacks, and can choose the wrong order."], "values": {"plasma_frequency_eV": 5.85, "rms_fermi_velocity_1e5_m_per_s": 4.47, "resistivity_times_mean_free_path_1e-16_ohm_m2": 7.75, "lowest_plasma_frequency_eV": 5.23, "highest_plasma_frequency_eV": 6.86, "resistivity_times_mean_free_path_along_best_axis_1e-16_ohm_m2": 5.82, "resistivity_times_mean_free_path_along_worst_axis_1e-16_ohm_m2": 9.79, "spin_polarisation_of_current_percent": 27}, "structure": {"cell": {"a": 2.718, "b": 3.617, "c": 13.801}, "sites": [["Ni", "2q", 0, 0, 0.2069], ["Ni", "2q", 0, 0, 0.4028], ["Pd", "1a", 0, 0, 0], ["Pt", "1h", 0.5, 0.5, 0.5], ["Pt", "2t", 0.5, 0.5, 0.1113], ["Pt", "2t", 0.5, 0.5, 0.3057]], "relaxed_in": "r²SCAN", "starting_structure": "a calculated one from the Alexandria database"}, "ground_state": {"method": "r²SCAN", "program": "dft", "energy_above_hull_meV_per_atom": 21, "magnetic_order": "ferromagnetic"}, "notes_on_the_results": {"notes": ["The plasma frequency is 6.86 eV along a, 5.32 along b and 5.23 along c, with a root mean square of 5.85.", "The resistivity times λ is 5.82 × 10⁻¹⁶ Ω m² along a, 8.85 along b and 9.79 along c, with a harmonic mean of 7.75.", "The mean plasma frequency is 4.65 eV for the majority spin and 3.55 eV for the minority spin, which add in squares. In these sums the two spins have 0.19 and 0.70 states per eV and atom, with root-mean-square velocities of 7.68 and 3.05 × 10⁵ m/s. With one relaxation time, the current's spin polarisation is 27%, in favour of the majority spin."]}, "run_times": {"this_property": ["r²SCAN single point with band energies, 26 runs (10 atoms, 660 k-points, spin-polarised): from 20 s (bands at 363 k-points) to 54 s (bands at 320 k-points) on 16 vCPUs (AMD EPYC), summing to 16 min.", "BoltzTraP2, band interpolation and Boltzmann transport, 4 runs (10 atoms): from 38 s (33 bands, 280 irreducible k-points) to 69 s (35 bands, 1,784 irreducible k-points) on 4 vCPUs (AMD EPYC), summing to 3.4 min.", "BoltzTraP2, band interpolation and Boltzmann transport (10 atoms, 35 bands, 4,725 irreducible k-points): 1.9 min on 32 vCPUs (AMD EPYC).", "Together these used 5.5 vCPU-hours."]}}